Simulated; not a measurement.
{"formula": "YCu2ScO2Se2", "space_group": "P4mm", "property": "band gap under pressure", "method": {"name": "r²SCAN, from cells of slightly less and more volume with the shape and atoms relaxed, at 0 K", "program": "dft", "known_error": "In our tests of r²SCAN on nine mostly stiff crystals without moments, the gap's dE/d ln V was on average 1.0 eV from the measured one and its dE/dP 7 meV per GPa, though a soft crystal's error per GPa can be many times that."}, "notes": ["The remaining notes are on the crystal's structure and ground state.", "r²SCAN puts Cu's and Ag's filled d levels too high, so such a compound's gap is typically 0.6 to 1.1 eV too narrow, and can close."], "caution": "Some of these results are doubtful; see the notes after them.", "structure": {"cell": {"a": 3.777, "c": 8.738}, "sites": [["Y", "1a", 0, 0, 0], ["Cu", "2c", 0.5, 0, 0.3764], ["Sc", "1b", 0.5, 0.5, 0.7583], ["O", "2c", 0.5, 0, 0.8634], ["Se", "1a", 0, 0, 0.5595], ["Se", "1b", 0.5, 0.5, 0.1841]], "relaxed_in": "r²SCAN", "starting_structure": "a calculated one from the Open Quantum Materials Database"}, "values": {"gap_slope_with_pressure_meV_per_GPa": 41.4, "gap_slope_with_log_volume_eV": -3.82, "least_direct_gap_slope_with_log_volume_eV": -4.56, "hydrostatic_bulk_modulus_GPa": 92.3}, "ground_state": {"method": "r²SCAN", "program": "dft", "energy_above_hull_meV_per_atom": 52, "band_gap_eV": 1.39, "magnetic_order": "none"}, "notes_on_the_results": {"notes": ["With 2% less and more volume (steps of 0.02 in ln V), and the shape and atoms relaxed, the pressure changes by +1.93 and −1.76 GPa, which is a bulk modulus of 92.3 GPa. Each 1% of volume changes a by 0.26% and c by 0.48%.", "The r²SCAN gap changes by +75 meV when squeezed and by −78 meV when stretched, so dE/d ln V is −3.82 eV and dE/dP is 41.4 meV per GPa.", "The least direct gap changes by +90 meV when squeezed and by −92 meV when stretched, so its dE/d ln V is −4.56 eV and its dE/dP is 49.4 meV per GPa.", "In this method a strain lowers the structure's energy, so it is mechanically unstable, and these results are for it with its symmetry kept."]}, "run_times": {"this_property": ["r²SCAN relaxation in a fixed cell, 5 runs (8 atoms, 294 k-points): from 25 s (2 steps) to 39 s (4 steps) on 4 vCPUs (AMD EPYC), summing to 2.7 min.", "r²SCAN single point with band energies, 3 runs (8 atoms, 72 k-points, bands at 27 k-points): 10 to 11 s each on 4 vCPUs (AMD EPYC), summing to 31 s.", "Together these used 13 vCPU-minutes."]}}